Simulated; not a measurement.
{"material": "A free film of layered hexagonal (P6₃/mmc) ZnO with (0001) faces, 8 layers of cations thick, at its crystal's own lattice, bare", "series": ["A free film of a compound in the phase layered hexagonal (P6₃/mmc) with (0001) faces, 8 layers of cations thick, at its crystal's own lattice, bare. What changes is the compound.", "A free film of layered hexagonal (P6₃/mmc) ZnO with (0001) faces, at its crystal's own lattice, bare. What changes is the thickness."], "method": "Plane-wave PAW DFT in VASP 6.6.1, with static nuclei and a 600 eV cutoff, on a neutral periodic film of Zn8O8 with 14 Å of vacuum and a dipole correction. It was cut from the crystal's r²SCAN+rVV10 structure (indexed on a cell of 3.418, 3.418 and 4.447 Å at 90.0°, 90.0° and 120.0°), with a face of 3.418 × 3.418 Å at 60.0°. Energies are on a 3×6 k-mesh that is shifted off Γ. Levels are on a 6×6 one with Γ, which can miss a band's edge, and so are HSE06's energies, as differences from r²SCAN+rVV10's. One-shot HSE06 is HSE06's energy and levels on r²SCAN+rVV10's orbitals, without self-consistency. There is no vibrational energy, substrate or electrode. The learned potential PET-MAD, with an electrostatic term of ours, relaxed 119 arrangements of a face on 1 cut between the layers of cations, with the inside held, and then 10 whole films. With its steps, r²SCAN+rVV10 relaxed 1 structure. No larger cell was searched, and no other phase unless the film fell into it. Every atom was free, with no symmetry. The other functionals' values are single points on that structure and on its crystal's. By our own marks, a film keeps its phase if at most a twentieth of its middle layers' bonds break, as few are new, and as vectors they lie within 0.28 Å of the crystal's on average. A bond that moves by over 1.2 Å counts as broken.", "known_errors": ["r²SCAN+rVV10's bare surface energies, as means over Wulff shapes, against 17 measured on oxides, nearly all by calorimetry on powders: 28% off on average (our mark is 25%), and 7 are too large in size; the changes between them are 79% off (mark 50%), and 37 of 49 go the right way. This missed our marks. The measurements disagree too: monoclinic ZrO2 has 3.45 J/m² by its heat of solution (Radha et al., 2009), and 1.93 by that of adsorbing water (Drazin and Castro, 2015).", "r²SCAN+rVV10's shifts of the outer atoms, against 18 from diffraction on TiO2, Al2O3, MgO and ZnO: 64% off on average (our mark is 40%), and 12 are too large in size; 16 of 18 have the right sign. This missed our marks.", "The crystals' ionisation energies in HSE06, one-shot or self-consistent, against 9 from photoemission on oxides and GaN: 7% off on average (our mark is 10%), and 3 are too large in size; the changes between them are 71% off (mark 50%), and 24 of 27 go the right way. This missed our marks.", "A search with twice the effort, from another seed, found a lower form, by over 0.02 J/m², in 0 of 40 bare films that keep their phase. The largest gain was 0.00 J/m², or 0% of their mean surface energy.", "The records give the forms so found, but a film with no such start may have missed as much.", "In PBEsol, Quantum ESPRESSO's energies for each area differ from VASP's by 1.1% on average, in 82 of our bare films.", "On average over the 27 of our bare ZnO films that had both, one-shot HSE06 differs from self-consistent HSE06 by 0.4% in the energy for each area, +0.32 eV (+5.0%) in the ionisation energy and +0.09 eV (+3.4%) in the gap."], "thickness_at_the_crystal's_density_nm": 1.78, "r²SCAN+rVV10_phase": "Of the 30 bonds that its middle has as cut, it has broken 0, and it has made 0 new. As vectors they lie 0.01 Å from the crystal's. The coordination there is 4.4. So it keeps its phase.", "energies": {"about": "The film's energy over that of its crystal, for the area of its two faces, so it's their mean.", "surface_energy_J_per_m2": {"r²SCAN+rVV10": 0.737, "r²SCAN": 0.537, "PBEsol": 0.465, "LDA": 0.653, "one-shot HSE06": 0.374, "spread_as_percent_of_the_main_value": 49}, "the_compound's_usual_phase": "wurtzite (P6₃mc)", "the_film's_energy_over_that_phase's_crystal_meV_per_cation": {"r²SCAN+rVV10": 223.2, "r²SCAN": 203.1, "PBEsol": 196.0, "LDA": 226.8, "one-shot HSE06": 189.2}, "its_own_crystal's_part_of_that_meV_per_cation": {"r²SCAN+rVV10": 106.9, "r²SCAN": 118.4, "PBEsol": 122.7, "LDA": 123.7, "one-shot HSE06": 130.2}}, "r²SCAN+rVV10_stress": {"about": "The film's stress beyond its crystal's, as the mean of its two faces. It's positive where a face would shrink, and x is along the cell's first axis.", "surface_stress_N_per_m": {"xx": 2.94, "yy": 2.93, "xy": -0.01}}, "levels_eV": {"the_top's_vacuum_over_the_bottom's": {"r²SCAN+rVV10": -0.01, "r²SCAN": -0.01, "PBEsol": -0.01, "LDA": -0.01}, "about_the_edges": "Against the vacuum beside each face. The film's own edges are its last filled and first empty levels, wherever in the film they lie. The crystal's edges are those of the bulk, placed by the mean potential at the middle layers' cations, so they leave out surface states and confinement.", "the_film's_own_edges": {"r²SCAN+rVV10": {"top": {"ionisation_energy": 5.76, "electron_affinity": 4.18}, "bottom": {"ionisation_energy": 5.77, "electron_affinity": 4.19}, "gap": 1.58}, "one-shot HSE06": {"top": {"ionisation_energy": 6.81, "electron_affinity": 3.86}, "bottom": {"ionisation_energy": 6.82, "electron_affinity": 3.87}, "gap": 2.95}}, "the_crystal's_edges": {"r²SCAN+rVV10": {"top": {"ionisation_energy": 5.69, "electron_affinity": 4.27}, "bottom": {"ionisation_energy": 5.7, "electron_affinity": 4.28}, "gap": 1.41}, "one-shot HSE06": {"top": {"ionisation_energy": 6.68, "electron_affinity": 3.95}, "bottom": {"ionisation_energy": 6.69, "electron_affinity": 3.96}, "gap": 2.74}}}, "r²SCAN+rVV10_structure": {"about": "Coordinations are Hoppe's effective ones, with their weighted bond lengths. An anion's charge is Bader's, with its hydrogens'. A face's anions are those down to 1.2 Å under its outer layer of cations.", "space_group_within_0.05_A": "P-3m1", "its_cut_leaves_two_like_faces": true, "the_crystal": {"coordination": 4.4, "bond_A": 2.027, "bader_charge_e": 1.29, "anions": ["2 O on 5 cations at 2.07 Å, -1.29 e"]}, "layers_of_cations_from_the_top": {"coordination": [3.7, 4.4, 4.4, 4.4, 4.4, 4.4, 4.4, 3.7], "bond_A": [2.002, 2.027, 2.027, 2.027, 2.027, 2.027, 2.027, 2.002], "bader_charge_e": [1.27, 1.29, 1.29, 1.29, 1.29, 1.29, 1.29, 1.27]}, "spacings_between_them_A": [2.174, 2.236, 2.222, 2.227, 2.223, 2.236, 2.174], "their_changes_from_the_crystal's_percent": [-2.2, 0.6, -0.1, 0.2, 0.0, 0.5, -2.2], "each_face's_anions_and_any_foreign_ones_inside": {"top": ["1 O on 4 cations at 2.04 Å, -1.26 e"], "bottom": ["1 O on 4 cations at 2.04 Å, -1.26 e"]}, "cell_A": [[3.418, 0.0, 0.0], [1.709, 2.96, 0.0], [0.0, 0.0, 29.6]], "fractional_positions": {"O": "0.3325 0.3298 0.7635; 0.6661 0.6630 0.6877; 0.3323 0.3298 0.6128; 0.6657 0.6635 0.5376; 0.3318 0.3310 0.4624; 0.6650 0.6653 0.3872; 0.3312 0.3330 0.3123; 0.6643 0.6672 0.2364", "Zn": "0.6657 0.6631 0.7617; 0.3328 0.3295 0.6883; 0.6655 0.6630 0.6127; 0.3324 0.3301 0.5376; 0.6650 0.6642 0.4624; 0.3317 0.3319 0.3873; 0.6645 0.6663 0.3118; 0.3309 0.3339 0.2383"}}, "run_times": ["a crystal's r²SCAN+rVV10 relaxation in VASP, with steps from PET-MAD, 2 runs (4 atoms): 283 to 322 s each on 8 vCPUs (AMD EPYC).", "a search of the faces with the learned potential PET-MAD, 2 runs (16 atoms): 37 to 40 s each on 16 vCPUs (AMD EPYC).", "a film's r²SCAN+rVV10 relaxation in VASP, with steps from PET-MAD (16 atoms): 222 s on 16 vCPUs (AMD EPYC).", "a film's single points in VASP, in r²SCAN+rVV10, r²SCAN, PBEsol and the LDA, with Bader's charges by critic2 (16 atoms): 413 s on 16 vCPUs (AMD EPYC).", "a film's one-shot HSE06 single point in VASP, after one in r²SCAN+rVV10 (16 atoms): 402 s on 16 vCPUs (AMD EPYC).", "a crystal's single points in VASP, in r²SCAN+rVV10, r²SCAN, PBEsol and the LDA, with Bader's charges by critic2, 3 runs (4 atoms): 138 to 258 s each on 8 vCPUs (AMD EPYC, Intel Xeon).", "a crystal's one-shot HSE06 single point in VASP, after one in r²SCAN+rVV10, 3 runs (4 atoms): 210 to 370 s each on 8 vCPUs (AMD EPYC, Intel Xeon)."]}